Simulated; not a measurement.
{"formula": "CaLa6OsI12", "space_group": "R-3", "property": "electric field gradients and quadrupole couplings", "method": {"name": "r²SCAN+rVV10", "program": "dft", "known_error": "In our tests on 74 crystals, none a known magnet or with a U, 83 quadrupole couplings lay typically 10% from the measured ones, but small ones can be far off, and in four salts with nearly degenerate d orbitals Fe's Mössbauer splittings were mostly 1.6 to 3 times too large."}, "notes": ["The gradients are for atoms at rest. Vzz is the tensor's principal value of largest size. A coupling is the size of eQVzz/h, for the isotope's tabulated quadrupole moment Q (Stone, IAEA, INDC(NDS)-0833, 2021). A site's number counts its element's sites in the structure's order. The gradients are calculated with harder PAW data than usual, which can change the gradients at elements other than Os by about a tenth.", "Spin–orbit coupling is left out, which can move the gradients at and beside Os and I. In our tests it moved some heavy elements' by next to nothing, and Bi's in Bi₂Se₃ by over half.", "The gradients are those of the magnetic state, whose order, uneven filling of the orbitals or slight distortion can give a site a gradient or an asymmetry that the structure's symmetry forbids. Where it makes a site's atoms differ, the largest is given. An NQR line leaves out the hyperfine field of that order, which would split it.", "The remaining notes are on the crystal's structure and ground state.", "Without a U, r²SCAN+rVV10 can turn an insulating oxide or halide with moments into a metal.", "r²SCAN+rVV10 can give a metal moments that are too large, or that the real one lacks, and can choose the wrong order."], "caution": "Some of these results are doubtful; see the notes after them.", "structure": {"cell": {"a": 16.065, "c": 11.152}, "sites": [["Ca", "3a", 0, 0, 0], ["La", "18f", 0.0455, 0.1628, 0.3529], ["Os", "3b", 0, 0, 0.5], ["I", "18f", 0.0182, 0.5899, 0.163], ["I", "18f", 0.0503, 0.18, 0.8415]], "relaxed_in": "r²SCAN+rVV10", "starting_structure": "a calculated one from the Open Quantum Materials Database"}, "values": {"sites": {"Ca": {"Vzz_1e21_V_per_m2": 0.16, "asymmetry": 0.0, "isotope": "43Ca", "quadrupole_coupling_size_MHz": 0.155, "highest_NQR_line_MHz": 0.033}, "La": {"Vzz_1e21_V_per_m2": -4.19, "asymmetry": 0.44, "isotope": "139La", "quadrupole_coupling_size_MHz": 20.9, "highest_NQR_line_MHz": 4.38}, "I1": {"Vzz_1e21_V_per_m2": -12.3, "asymmetry": 0.95, "isotope": "127I", "quadrupole_coupling_size_MHz": 204, "highest_NQR_line_MHz": 54.3}, "I2": {"Vzz_1e21_V_per_m2": -4.41, "asymmetry": 0.47, "isotope": "127I", "quadrupole_coupling_size_MHz": 73.3, "highest_NQR_line_MHz": 21.2}}}, "ground_state": {"method": "r²SCAN+rVV10", "program": "dft", "energy_above_hull_meV_per_atom": 0, "magnetic_order": "ferromagnetic", "kind_of_order_is_decided_in_this_method": false}, "notes_on_the_results": {"notes": ["By Löwdin's projections, Os's d orbitals hold 7.00 electrons, and dxy + dx²−y² − (dxz + dyz)/2 − dz² is −0.01, with z along the axis of Vzz. These counts move charge from anions to cations, so they compare only between sites with like neighbours, and to about 0.03 electron. A positive imbalance makes Vzz more positive, but uneven p orbitals, which aren't counted, often outweigh it.", "At Ca, La, I1 and I2, a coarser mesh of k-points may change the gradient by up to a quarter, or by 0.04 × 10²¹ V/m² where it is small.", "Where the asymmetry is near 1, Vzz's sign and axis say little.", "The remaining notes are on the crystal's structure and ground state.", "The magnetic order is undecided, since no order with opposed spins was tried.", "Spin–orbit coupling takes the ground state's density of states at the Fermi level from 0.39 to 0.29 per eV per atom."]}, "run_times": {"this_property": ["r²SCAN+rVV10 single point with electric field gradients, 2 runs (20 atoms, spin-polarised, 800 eV cutoff): 4.3 min (5×5×5 k-mesh) and 14 min (224 k-points) on 16 vCPUs (AMD EPYC).", "r²SCAN+rVV10 single point (20 atoms, 5×5×5 k-mesh, spin-polarised): 2.7 min on 16 vCPUs (AMD EPYC).", "Together these used 5.5 vCPU-hours."]}}